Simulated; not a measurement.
{"formula": "Mn3Ir", "space_group": "P6_3/mmc", "property": "magnetic ground state among collinear orders", "method": {"name": "r²SCAN", "program": "dft", "known_error": "On metals of V to Ni other than oxides and halides in our tests, it told rightly whether a magnet has a net moment or is an antiferromagnet in 82 of 96, made strong magnets' net moments 14% too large on average, and gave moments to 13 of 22 that have no magnetic order. Its competing phases and elements may have used one too. Put on one zero, their energies agreed within 0.13 meV per atom in nine of ten, but about one magnetic run in fifty ended in another state."}, "notes": ["The moments are spins alone, and a site's is that within a sphere whose radius is about 0.4 of its atom's shortest bond.", "The values with spin–orbit coupling rest on a further run, with no atom moved and the spins started along c. All the others leave it out.", "Moments that are too large can reverse the polarisation's sign, as they do in iron.", "In our tests r²SCAN made most magnetic metals' net moments too large, a few by over half. A weak moment can be several times too large, and even a large one may not be real.", "r²SCAN's large moments on Mn made several metals' volumes over 5% too large in our tests."], "caution": "Some of these results are doubtful; see the notes after them.", "values": {"magnetic_order": "ferrimagnetic", "kind_of_order_is_decided_in_this_method": true, "net_moment_μB_per_formula_unit": 4.01, "magnetisation_T": 0.83, "site_moments_μB": {"Mn": [3.75, -3.72], "Ir": 0.17}, "spin_polarisation_at_fermi_level_percent": -33, "with_spin_orbit": {"sizes_of_spin_moments_μB": {"Mn": 3.73, "Ir": 0.15}, "net_spin_moment_μB_per_formula_unit": 3.98}, "without_it_on_the_same_k_points": {"sizes_of_spin_moments_μB": {"Mn": 3.74, "Ir": 0.17}, "net_spin_moment_μB_per_formula_unit": 4.01}, "list_of_orders": [{"order": "the ground state's order (spins opposed in 2/3 of the Mn–Mn pairs at 2.67 Å, 2/3 at 2.73 Å and none at 3.82 Å)", "energy_meV_per_magnetic_atom": -359}, {"order": "spins opposed in 2/3 of the Mn–Mn pairs at 2.67 Å, 2/3 at 2.73 Å and 2/3 at 3.82 Å", "energy_meV_per_magnetic_atom": -332}, {"order": "spins opposed in 2/3 of the Mn–Mn pairs at 2.67 Å, all at 2.73 Å and 1/3 at 3.82 Å", "energy_meV_per_magnetic_atom": -295}, {"order": "spins opposed in 2/3 of the Mn–Mn pairs at 2.67 Å, 1/3 at 2.73 Å and all at 3.82 Å", "energy_meV_per_magnetic_atom": -233}, {"order": "parallel spins", "energy_meV_per_magnetic_atom": 0}]}, "structure": {"cell": {"a": 5.433, "c": 4.42}, "sites": [["Mn", "6h", 0.8305, 0.661, 0.25], ["Ir", "2c", "1/3", "2/3", 0.25]], "relaxed_in": "r²SCAN", "starting_structure": "a calculated one from the Materials Project"}, "ground_state": {"method": "r²SCAN", "program": "dft", "energy_above_hull_meV_per_atom": 28}, "notes_on_the_results": {"notes": ["By their coarse meshes of k-points, the list's energies can be several meV off.", "The polarisation is averaged over about 0.1 eV, and is negative since it favours the minority spin.", "The crystal lies 28 meV per atom above another structure of this formula, one built by analogy with a form of Re₃Ir, in space group Pm-3m.", "Spins are opposed in 2/3 of the Mn–Mn pairs at 2.67 Å and in 2/3 at 2.73 Å.", "This is the lowest state found from 26 collinear starts. The list's distances and energies, per Mn, are from rougher runs with fewer k-points, on one structure close to the final one. With the two compared states relaxed and with the full k-points, this state lies 333 meV per Mn below parallel spins. The list leaves out further states, from −201 up.", "By our own fit to the orders' energies, the couplings compete. So a non-collinear order, which this search leaves out, is likely to be lower.", "In its magnetic order, a distortion strains the crystal by up to 1.0% and shifts atoms by up to 0.06 Å, which is averaged out in the structure that is given."]}}